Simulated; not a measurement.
{"formula": "Ag2W2O7", "space_group": "P-1", "property": "pair of antisites", "of": {"defect": "Ag and W on each other's sites", "charge": 0}, "method": {"name": "r²SCAN supercell, relaxed in a fixed cell", "program": "dft", "known_error": "It wasn't checked against measurement; in our tests larger cells changed it by up to 0.52 eV, and may change it by more where the two atoms aren't neighbours or leave their sites."}, "notes": ["Only the neutral defect was calculated, though in a crystal with a gap a charged one may cost less.", "An element's sites are numbered in the order in which the structure lists them.", "The values leave out spin–orbit coupling.", "The remaining notes are on the crystal's structure and ground state.", "r²SCAN puts Cu's and Ag's filled d levels too high, so such a compound's gap is typically 0.8 to 1.5 eV too narrow, and can close."], "caution": "The crystal's structure or ground state is in some doubt; see the notes after the results.", "structure": {"cell": {"a": 6.014, "b": 7.084, "c": 7.605, "alpha": 72.55, "beta": 85.53, "gamma": 76.52}, "sites": [["Ag", "2i", 0.2212, 0.2132, 0.2452], ["Ag", "2i", 0.2237, 0.835, 0.539], ["W", "2i", 0.2321, 0.2465, 0.7239], ["W", "2i", 0.2254, 0.7906, 0.046], ["O", "2i", 0.0733, 0.7865, 0.2954], ["O", "2i", 0.1075, 0.1426, 1.0018], ["O", "2i", 0.1654, 0.5052, 0.6983], ["O", "2i", 0.2771, 0.5361, 0.0686], ["O", "2i", 0.2987, 0.9016, 0.8046], ["O", "2i", 0.3424, 0.2271, 0.5051], ["O", "2i", 0.482, 0.816, 0.1536]], "relaxed_in": "r²SCAN", "starting_structure": "a measured one from the Crystallography Open Database"}, "values": {"energy_to_exchange_two_nearby_atoms_eV": null}, "ground_state": {"method": "r²SCAN", "program": "dft", "energy_above_hull_meV_per_atom": 0, "magnetic_order": "none"}, "notes_on_the_results": {"notes": ["Its energy isn't settled. Of the 33 atoms over 5.1 Å away, it moves 1 by more than the 0.5 Å that is allowed. The largest such move is O's 0.86 Å, so the supercell may be too small for it, or the crystal unstable. In a supercell of 88 atoms that repeats every 10.1 Å, the calculation gave 4.07 eV for the exchange of Ag1–W2 (3.62 Å). A lone swap's energy in this crystal may be very different, so nothing here counts as a value. A learned potential (PET-OMat) gave DFT its first guess.", "The remaining notes are on the crystal's structure and ground state.", "The crystal's relaxation moved far from the starting structure."]}, "run_times": {"this_property": ["The learned potential PET-OMat, relaxations of a supercell with an antisite pair (88 atoms, 14 defect positions): 4.7 min on 16 vCPUs (AMD EPYC).", "r²SCAN relaxation in a fixed cell, 7 runs (88 atoms, 8 k-points): from 70 s (11 steps) to 1.8 min (17 steps) on 16 vCPUs (AMD EPYC), summing to 9.5 min.", "r²SCAN single point, 14 runs (88 atoms): from 48 s to 63 s (both of those: 8 k-points, spin-polarised) on 16 vCPUs (AMD EPYC), summing to 13 min.", "r²SCAN single point, 2 runs (22 atoms): 10 s (32 k-points) and 55 s (72 k-points) on 4 vCPUs.", "Together these used 7.3 vCPU-hours.", "Its runs, timed or not, include those on the perfect crystal."]}}